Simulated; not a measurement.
{"formula": "CdBeO2", "space_group": "I-42d", "property": "relaxed structure and formation energy", "method": {"name": "r²SCAN", "program": "dft", "known_error": "On oxides and halides in our tests, it missed measured formation enthalpies by 0.07 eV per atom and volumes by 1% on average. Its competing phases and elements may have used one too. Put on one zero, their energies agreed within 0.13 meV per atom in nine of ten, but about one magnetic run in fifty ended in another state."}, "notes": ["A learned potential took the relaxation's first steps, and DFT finished it. No distortion of lower symmetry was looked for, except any that an order of spins or orbitals brings, so the crystal may be unstable against one.", "The hull is built from a list of measured and predicted phases of these elements, in the same method. Most of those were relaxed by a learned potential and then loosely by DFT, which in a few left the potential's cell as it was.", "The formation energy is relative to hcp Cd, hcp Be and O₂ molecules.", "Our list of phases has no other structure of this formula, so none was compared.", "The gap of an oxide of Zn, Cd, In or tetravalent Sn in r²SCAN is often half the real one."], "values": {"formation_energy_eV_per_atom": -2.009, "energy_above_hull_meV_per_atom": 108, "cohesive_energy_eV_per_atom": 4.65, "band_gap_eV": 1.93, "gap_is_direct": false, "least_direct_gap_eV": 2.01, "density_g_per_cm3": 6.15, "volume_Å3_per_atom": 10.35, "magnetic_order": "none", "dimensions_of_bonding": 3, "is_polar": false, "nearest_neighbours_Å": {"Be–O": 1.66, "Cd–O": 2.22}, "neighbours": {"Cd": "4 O at 2.22 Å, 4 Cd at 3.01 Å and 4 Be at 3.01 Å", "Be": "4 O at 1.66 Å [BeO₄ tetrahedron]", "O": "2 Be at 1.66 Å (130° apart) and 2 Cd at 2.22 Å"}, "shortest_distances_of_other_pairs_Å": {"Be–Be": 3.01}, "lowest_mixture_of_other_formulas": [{"formula": "BeO", "space_group": "P6_3mc", "share_of_atoms": 0.5, "formation_energy_eV_per_atom": -2.978, "structure_is_from": "the Materials Project"}, {"formula": "CdO", "space_group": "Fm-3m", "share_of_atoms": 0.5, "formation_energy_eV_per_atom": -1.257, "structure_is_from": "the Materials Project"}], "energy_above_that_mixture_meV_per_atom": 108}, "structure": {"cell": {"a": 4.648, "c": 7.667}, "sites": [["Cd", "4a", 0, 0, 0], ["Be", "4b", 0, 0, 0.5], ["O", "8d", 0.3496, 0.25, 0.125]], "relaxed_in": "r²SCAN", "before_relaxation": {"source": "a calculated one from the Alexandria database", "space_group": "I-42d", "cell": {"a": 4.685, "c": 7.845}, "sites": [["Cd", "4a", 0, 0, 0], ["Be", "4b", 0, 0, 0.5], ["O", "8d", 0.352, 0.25, 0.125]]}}, "notes_on_the_results": {"notes": ["Through its 4 O, Cd shares corners with 4 Cd (Cd–O–Cd 86°) and 8 Be. Through its 4 O, Be shares corners with 8 Cd and 4 Be (Be–O–Be 130°).", "No moments survive from a start with parallel spins.", "The band gap is indirect, from a point near k = (0.62, 0, 0) to Γ. The least direct gap lies at Γ. Here k is in the reciprocal axes of the conventional cell."]}, "run_times": {"relaxation_and_ground_state": ["The learned potential PET-MAD, first guess at the structure, which DFT may not use (8 atoms): 11 s on 4 vCPUs (AMD EPYC).", "r²SCAN single point, 2 runs (8 atoms): 6 s (5×5×5 k-mesh, spin-polarised) and 8 s (432 k-points) on 4 vCPUs.", "r²SCAN relaxation (8 atoms, 5×5×5 k-mesh, 5 steps): 7 s on 4 vCPUs (AMD EPYC).", "r²SCAN single point with band energies, 2 runs (8 atoms, 5×5×5 k-mesh): 5 s (bands at 12 k-points) and 10 s (bands at 71 k-points) on 4 vCPUs (AMD EPYC).", "Together these used 3.1 vCPU-minutes."]}}